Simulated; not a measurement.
{"formula": "Sc2W3Si4", "space_group": "Pnma", "property": "electric field gradients and quadrupole couplings", "method": {"name": "r²SCAN", "program": "dft", "known_error": "In our tests on 74 crystals, 83 quadrupole couplings of various elements lay typically 10% from the measured ones, and within 25% four times in five, though small ones can be far off."}, "notes": ["The gradients are for atoms at rest. Vzz is the tensor's principal value of largest size. A coupling is the size of eQVzz/h, for the isotope's tabulated quadrupole moment Q (Stone, IAEA, INDC(NDS)-0833, 2021). A site's number counts its element's sites in the structure's order.", "Spin–orbit coupling is left out, which can move the gradients at and beside W. In our tests it moved some heavy elements' by next to nothing, and Bi's in Bi₂Se₃ by over half.", "We haven't compared a gradient at W1 and W2 with measurement, so the known error doesn't cover it."], "caution": "Some of these results are doubtful; see the notes after them.", "values": {"sites": {"Sc": {"Vzz_1e21_V_per_m2": -1.01, "asymmetry": 0.77, "Vzz_axis": "at 60° to its shortest bond (to Si)", "isotope": "45Sc", "quadrupole_coupling_size_MHz": 5.36, "highest_NQR_line_MHz": 1.07}, "W1": {"Vzz_1e21_V_per_m2": 5.31, "asymmetry": 0.94}, "W2": {"Vzz_1e21_V_per_m2": 13.9, "asymmetry": 0.84}, "Si1": {"Vzz_1e21_V_per_m2": 2.12, "asymmetry": 0.48}, "Si2": {"Vzz_1e21_V_per_m2": -3.35, "asymmetry": 0.68}, "Si3": {"Vzz_1e21_V_per_m2": -2.95, "asymmetry": 0.57}}}, "structure": {"cell": {"a": 6.534, "b": 12.61, "c": 6.766}, "sites": [["Sc", "8d", 0.004, 0.0921, 0.1696], ["W", "4c", 0.1636, 0.25, 0.4965], ["W", "8d", 0.17, 0.6239, 0.3346], ["Si", "4c", 0.033, 0.25, 0.8793], ["Si", "4c", 0.2982, 0.25, 0.1411], ["Si", "8d", 0.1657, 0.0443, 0.5376]], "relaxed_in": "r²SCAN", "starting_structure": "a calculated one from the Materials Project"}, "ground_state": {"method": "r²SCAN", "program": "dft", "energy_above_hull_meV_per_atom": 0, "magnetic_order": "none"}, "notes_on_the_results": {"notes": ["At W1, W2, Si1, Si2 and Si3, a coarser mesh of k-points may change the gradient by up to a quarter, or by 0.04 × 10²¹ V/m² where it is small.", "Where the asymmetry is near 1, Vzz's sign and axis say little."]}, "run_times": {"this_property": ["r²SCAN single point with electric field gradients, 2 runs (36 atoms): 22 s (100 k-points) and 28 s (180 k-points) on 16 vCPUs (AMD EPYC)."]}}